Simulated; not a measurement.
{"formula": "GdMoO4", "space_group": "I4_1/amd", "property": "Mössbauer parameters", "of": {"nucleus": "155Gd"}, "method": {"name": "r²SCAN", "program": "dft", "known_error": "In our tests its isomer shifts missed 17 measured ones by 0.02 mm/s on average, of a range of 0.7."}, "notes": ["The parameters are for atoms at rest. Velocities are for the γ ray of 86.5 keV. They are calculated without the U, on the structure and in the magnetic order that r²SCAN+U gave. The coupling is eQVzz, for the ground level's tabulated quadrupole moment Q of +1270 mb (Stone, IAEA, INDC(NDS)-0833, 2021).", "The isomer shift is against a source in SmPd₃, from the density at the nucleus by a straight line that is fitted to the measured shifts of 17 sites. Thirteen of those sites are in closely related silicides, and none is in an oxide. In our tests on three metals, Vzz was 0.4 to 1.6 times the measured one.", "Spin–orbit coupling is left out, which can move the gradients at and beside Gd. In our tests it moved some heavy elements' by next to nothing, and Bi's in Bi₂Se₃ by over half.", "The gradients are those of the magnetic state, whose order, uneven filling of the orbitals or slight distortion can give a site a gradient or an asymmetry that the structure's symmetry forbids.", "The remaining notes are on the crystal's structure and ground state.", "The gap in r²SCAN+U may be too narrow, but a U on Mo or W can also open a gap in a crystal that is really a metal.", "r²SCAN+U can choose the wrong magnetic order, or give one to a crystal that really has none."], "caution": "Some of these results are doubtful; see the notes after them.", "structure": {"origin_choice": 2, "cell": {"a": 7.276, "c": 6.691}, "sites": [["Gd", "4a", 0, 0.75, 0.125], ["Mo", "4b", 0, 0.25, 0.375], ["O", "16h", 0, 0.0654, 0.189]], "relaxed_in": "r²SCAN+U (U = 2.7 eV on Mo)", "starting_structure": "a guess, made by putting other elements into another crystal's structure, and relaxing or resizing it with learned potentials"}, "values": {"sites": {"Gd": {"isomer_shift_mm_per_s": 0.63, "quadrupole_coupling_mm_per_s": 6.01, "Vzz_1e21_V_per_m2": 13.7, "asymmetry": 0.0, "Vzz_axis": "along c"}}}, "ground_state": {"method": "r²SCAN+U", "program": "dft", "energy_above_hull_meV_per_atom": 116, "magnetic_order": "antiferromagnetic"}, "notes_on_the_results": {"notes": ["No hyperfine field is given, since in our tests at Eu and Gd its contact part was 3 to 8 times the whole measured field.", "By the DFT code in r²SCAN the crystal is a metal, with moments of up to 6.87 μB, so these values are of another state than the DFT code's in r²SCAN+U.", "The remaining notes are on the crystal's structure and ground state.", "The electrons with a U may settle in several states, and this is the lowest that a search found in this cell."]}, "run_times": {"this_property": ["r²SCAN single point (24 atoms, 36 k-points, spin-polarised): 62 s on 4 vCPUs (AMD EPYC).", "r²SCAN single point (24 atoms, 250 k-points, spin-polarised): 63 s on 16 vCPUs (AMD EPYC).", "r²SCAN single point with electric field gradients, 2 runs (24 atoms, spin-polarised): 61 s (250 k-points) and 2.2 min (588 k-points) on 16 vCPUs (AMD EPYC).", "Together these used 73 vCPU-minutes."]}}